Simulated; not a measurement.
{"formula": "Mn2TiSb", "space_group": "Fm-3m", "property": "magnetocrystalline anisotropy and orbital moments", "method": {"name": "r²SCAN with spin–orbit coupling, by second variation with a local stand-in for r²SCAN's exchange–correlation kernel in the spins' response", "program": "dft", "known_error": "We haven't tested its orbital moments against measurements."}, "notes": ["In the calculated order, spins are opposed in all of the Mn–Ti pairs at 2.75 Å and in none of the Mn–Mn pairs at 3.18 Å. The real crystal's pattern can be another.", "Orbital moments are means over a site's atoms, within atomic spheres, in second variation, and positive where parallel to the atom's spin.", "The finest k-mesh has 729 points, with 48 empty bands and a smearing of 0.1 eV.", "The remaining notes are on the crystal's structure and ground state.", "r²SCAN can give a metal moments that are too large, or that the real one lacks, and can choose the wrong order.", "r²SCAN's large moments on Mn made several metals' volumes over 5% too large in our tests."], "structure": {"cell": {"a": 6.359}, "sites": [["Mn", "8c", 0.25, 0.25, 0.25], ["Ti", "4a", 0, 0, 0], ["Sb", "4b", 0.5, 0.5, 0.5]], "relaxed_in": "r²SCAN", "starting_structure": "a calculated one from the Alexandria database"}, "values": {"anisotropy_constant_MJ_per_m3": null, "spin_magnetisation_T": 0.92, "orbital_moments_μB": {"spins along a": {"Mn": 0.015, "Ti": -0.011, "Sb": -0.003}}}, "ground_state": {"method": "r²SCAN", "program": "dft", "energy_above_hull_meV_per_atom": 77, "magnetic_order": "ferrimagnetic"}, "notes_on_the_results": {"notes": ["Spin–orbit coupling is added to the collinear state by second variation. In r²SCAN the spin moments within atomic spheres are Mn 3.42, Ti −1.37 μB.", "The crystal and its order are cubic, so to second order in the coupling no direction is favoured. The fourth-order constant that is left isn't calculated. In a metal it is usually some hundredths of a MJ/m³, but can be much more where an atom has a large orbital moment."]}, "run_times": {"this_property": ["r²SCAN single point with force-theorem magnetic anisotropy (4 atoms, 9×9×9 k-mesh, spin-polarised): 28 s on 4 vCPUs (Intel Xeon)."]}}